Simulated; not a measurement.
{"material": "amorphous Sn₇₅Ga₁₇In₈ oxide", "family": "amorphous oxide semiconductors", "design": {"base": "Sn", "second": "Ga", "second_percent": 17, "third": "In", "third_percent": 8, "fourth": null, "fourth_percent": 0}, "nominal_atomic_percent": {"Ga": 5.91, "In": 2.78, "O": 65.22, "Sn": 26.09}, "method": "One cell of this glass, which learned potentials quenched from the melt and DFT then relaxed. One cell's values scatter about the glass's. Springs kept the hot anions from pairing. So fast a quench leaves more disorder than a real glass has, and the composition may really crystallise or unmix. VASP then calculated the cells in r²SCAN+rVV10 at one k-point, without spin. A cell counts as relaxed if no force is over 0.15 eV/Å. A learned potential proposes how the ions follow a strain or a field, and directions in which it slides are pinned. That can leave one cell's modulus a fifth too high. The moduli are Voigt's averages, an upper bound. Neighbours are counted within 1.32 times the cation's usual distance to its three nearest anions, and their means are over the cations. The mean bond length averages each kind of bond's median. The formation energy is from the elements' crystals and molecules, whose runs had their own cutoff and k-meshes, with no correction. The electrons' responses are plain r²SCAN's. The spectrum is of independent electrons on a finer mesh, with the empty bands raised by HSE06's shift. Tauc's line is fitted where α is 30,000 to 200,000 per cm, and no gap is given where it ends well below the cells' lowest transitions. The index is at 633 nm, from ε∞ in a finite field, with that spectrum's dispersion.", "check_against_measurements": {"summary": "Against measurements on dense films and bulk glasses of oxides and oxynitrides, this method's mean error, and its root-mean-square error in a change, were: density 1% low and 5% (45 cases); Young's modulus 18% low and 21% (29 cases); index 1% high and 3% (34 cases); dielectric constant κ 3% low and 37% (76 cases); Tauc gap 13% low and 23% (31 cases, and 1 with no value). Over amorphous materials of all sorts, they were 1% high and 2% for 50 bond lengths, and 1% high and 13% for 53 coordination numbers. No formation energy or thermal conductivity was compared.", "properties": {"density": {"bar": "met", "least_change_taken_as_resolved": "12%"}, "Young's modulus": {"bar": "missed, with an error in a change of 21% (23% among films), against a bar of 11% and 64% for predicting no change", "least_change_taken_as_resolved": "26%"}, "refractive index": {"bar": "missed, with an error in a change of 4.1% among films, against a bar of 3.5% and 19% for predicting no change", "least_change_taken_as_resolved": "7%"}, "dielectric constant κ": {"bar": "missed, with an error in a change of 37% (45% among films), against a bar of 15% and 90% for predicting no change", "least_change_taken_as_resolved": "57%"}, "mean bond length": {"bar": "missed, with an error in a change of 2.7% among films, against a bar of 2% and 22% for predicting no change", "least_change_taken_as_resolved": "4%"}, "mean coordination number": {"bar": "missed, with an error in a change of 13% (15% among films), against a bar of 10% and 69% for predicting no change", "least_change_taken_as_resolved": "17%"}}}, "atoms_in_the_cell": {"Ga": 5, "In": 3, "O": 64, "Sn": 26}, "density_g_per_cm3": 6.38, "youngs_modulus_gpa": 146.81, "mean_coordination": 5.794, "mean_bond_length_angstrom": 2.067, "formation_energy_ev_per_atom": -1.786, "bulk_modulus_gpa": 123.183, "shear_modulus_gpa": 56.406, "failures": [], "structure_from_the_learned_potential": {"cubic_cell_side_angstrom": 10.794, "positions_angstrom": {"Ga": [[10.571, 9.053, 7.718], [5.052, 8.214, 6.773], [2.747, 2.893, 8.246], [3.251, 2.256, 2.114], [5.898, 0.252, 1.389]], "In": [[10.745, 1.288, 7.701], [2.712, 3.146, 5.154], [8.52, 1.011, 10.767]], "O": [[10.276, 4.196, 7.129], [3.865, 6.522, 1.434], [6.996, 0.968, 5.343], [9.923, 7.949, 3.081], [6.8, 9.97, 2.795], [2.75, 9.488, 5.58], [3.404, 3.741, 3.309], [1.659, 2.825, 1.299], [0.354, 5.084, 9.76], [9.709, 6.993, 0.631], [7.212, 7.368, 9.988], [7.439, 1.405, 1.955], [0.664, 3.284, 4.329], [2.106, 6.611, 4.121], [6.486, 0.527, 7.807], [7.478, 6.991, 4.417], [10.127, 0.323, 3.241], [7.866, 4.227, 5.914], [4.787, 9.063, 10.724], [8.56, 9.612, 4.952], [6.574, 7.66, 1.627], [8.176, 5.438, 2.4], [1.423, 8.611, 0.923], [1.742, 1.743, 6.572], [5.022, 3.611, 5.688], [2.658, 4.251, 6.996], [4.345, 0.674, 2.34], [5.374, 1.115, 10.478], [2.082, 1.289, 3.36], [6.63, 8.706, 7.839], [1.299, 6.475, 7.296], [4.15, 8.767, 3.11], [5.806, 5.159, 0.437], [4.021, 1.555, 7.969], [6.048, 6.37, 6.526], [4.509, 3.145, 1.107], [8.412, 5.204, 8.724], [9.474, 9.805, 0.794], [10.06, 5.707, 4.479], [0.089, 8.483, 5.924], [9.441, 2.257, 9.217], [5.121, 6.534, 8.85], [5.115, 6.212, 3.78], [9.208, 10.283, 7.734], [10.081, 3.912, 1.544], [7.48, 3.036, 0.057], [5.805, 9.138, 5.367], [10.516, 7.758, 9.046], [9.252, 2.064, 6.441], [1.175, 6.108, 1.678], [8.979, 2.619, 3.596], [3.614, 7.111, 6.65], [6.414, 3.134, 8.208], [7.196, 10.171, 10.647], [10.356, 1.509, 0.8], [6.293, 3.862, 3.242], [1.137, 10.302, 7.971], [2.655, 6.826, 9.777], [8.91, 7.132, 6.995], [1.296, 2.284, 9.161], [1.673, 9.336, 3.308], [4.192, 9.604, 7.888], [3.832, 4.035, 9.291], [4.031, 0.966, 5.399]], "Sn": [[7.503, 10.106, 6.57], [2.874, 0.087, 7.027], [8.107, 0.525, 3.704], [5.24, 7.105, 0.009], [7.878, 3.55, 1.989], [0.864, 6.979, 10.608], [0.284, 3.194, 10.612], [10.308, 5.942, 8.046], [0.05, 9.519, 2.192], [8.381, 3.368, 7.844], [3.267, 5.811, 8.191], [5.564, 1.935, 6.576], [3.333, 10.506, 3.847], [0.242, 2.16, 2.684], [5.536, 3.287, 10.176], [9.73, 3.768, 5.2], [10.079, 5.911, 2.367], [9.263, 7.612, 4.99], [8.169, 8.326, 0.595], [6.32, 5.104, 4.974], [5.539, 10.233, 9.293], [2.528, 7.593, 2.463], [7.151, 6.676, 8.128], [6.053, 8.147, 3.552], [4.756, 4.838, 2.25], [1.906, 7.619, 5.741]]}}, "structure_relaxed_by_dft": {"cubic_cell_side_angstrom": 10.773, "positions_angstrom": {"Ga": [[10.552, 9.034, 7.71], [5.04, 8.202, 6.756], [2.737, 2.886, 8.236], [3.243, 2.235, 2.098], [5.891, 0.236, 1.374]], "In": [[10.72, 1.283, 7.681], [2.696, 3.17, 5.148], [8.514, 1.003, 10.743]], "O": [[10.263, 4.176, 7.115], [3.85, 6.491, 1.419], [6.98, 0.987, 5.322], [9.892, 7.946, 3.065], [6.808, 9.941, 2.783], [2.752, 9.462, 5.573], [3.384, 3.729, 3.299], [1.656, 2.844, 1.291], [0.365, 5.066, 9.737], [9.686, 6.957, 0.628], [7.214, 7.366, 9.966], [7.424, 1.404, 1.944], [0.667, 3.294, 4.308], [2.093, 6.584, 4.113], [6.473, 0.539, 7.791], [7.458, 6.986, 4.421], [10.107, 0.324, 3.246], [7.853, 4.228, 5.903], [4.787, 9.046, 10.715], [8.553, 9.604, 4.946], [6.564, 7.633, 1.634], [8.151, 5.427, 2.431], [1.425, 8.597, 0.917], [1.73, 1.741, 6.542], [5.001, 3.623, 5.681], [2.648, 4.253, 6.986], [4.343, 0.659, 2.339], [5.344, 1.111, 10.445], [2.059, 1.26, 3.329], [6.624, 8.703, 7.826], [1.284, 6.462, 7.278], [4.139, 8.742, 3.105], [5.822, 5.139, 0.446], [4.014, 1.552, 7.949], [6.033, 6.357, 6.518], [4.512, 3.128, 1.105], [8.39, 5.189, 8.711], [9.458, 9.783, 0.791], [10.041, 5.703, 4.48], [0.089, 8.477, 5.91], [9.424, 2.26, 9.2], [5.119, 6.512, 8.841], [5.096, 6.203, 3.769], [9.189, 10.276, 7.728], [10.038, 3.903, 1.522], [7.467, 3.028, 0.04], [5.793, 9.139, 5.353], [10.485, 7.742, 9.042], [9.228, 2.05, 6.416], [1.175, 6.086, 1.677], [8.962, 2.618, 3.583], [3.603, 7.09, 6.632], [6.391, 3.136, 8.185], [7.183, 10.152, 10.623], [10.354, 1.484, 0.8], [6.277, 3.84, 3.242], [1.145, 10.282, 7.967], [2.649, 6.833, 9.747], [8.891, 7.125, 6.983], [1.292, 2.26, 9.15], [1.667, 9.306, 3.313], [4.177, 9.585, 7.88], [3.82, 4.033, 9.284], [4.03, 0.955, 5.381]], "Sn": [[7.493, 10.103, 6.557], [2.865, 0.09, 7.011], [8.092, 0.532, 3.692], [5.24, 7.084, 0.019], [7.852, 3.55, 1.971], [0.863, 6.963, 10.588], [0.281, 3.184, 10.589], [10.282, 5.925, 8.035], [0.059, 9.513, 2.185], [8.358, 3.358, 7.824], [3.267, 5.803, 8.18], [5.544, 1.937, 6.547], [3.324, 10.479, 3.837], [0.241, 2.155, 2.678], [5.526, 3.274, 10.151], [9.712, 3.76, 5.187], [10.057, 5.893, 2.368], [9.246, 7.603, 4.979], [8.159, 8.299, 0.613], [6.305, 5.1, 4.961], [5.529, 10.21, 9.273], [2.524, 7.566, 2.456], [7.141, 6.673, 8.112], [6.04, 8.136, 3.548], [4.743, 4.819, 2.247], [1.897, 7.601, 5.728]]}}, "run_times": ["melt and quench on the learned potential PET-MAD-S 1.6 (with VASP's single points, to correct its pressure), 6 runs (98 to 103 atoms): 3,240 to 4,739 s each on 16 vCPUs (AMD EPYC).", "r²SCAN+rVV10 relaxation in VASP, 6 runs (98 to 103 atoms): 817 to 4,015 s each on 16 vCPUs (AMD EPYC, Intel Xeon).", "r²SCAN response to a field in VASP, 4 runs (98 to 103 atoms): 2,424 to 3,093 s each on 16 vCPUs (AMD EPYC, Intel Xeon).", "r²SCAN+rVV10 force constants in VASP, 4 runs (98 to 103 atoms): 1,497 to 1,864 s each on 16 vCPUs (AMD EPYC, Intel Xeon).", "r²SCAN+rVV10 elastic constants in VASP, 6 runs (98 to 103 atoms): 2,388 to 3,874 s each on 16 vCPUs (AMD EPYC, Intel Xeon).", "HSE06 levels in VASP, 4 runs (98 to 103 atoms): 281 to 424 s each on 16 vCPUs (AMD EPYC).", "r²SCAN optical spectrum in VASP, 4 runs (98 to 103 atoms): 1,111 to 2,348 s each on 16 vCPUs (AMD EPYC, Intel Xeon).", "r²SCAN response to a field in VASP (again, by damped steps, as the Born charges had missed their sum rule) (103 atoms): 4,614 s on 16 vCPUs (Intel Xeon)."]}